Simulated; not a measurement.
{"formula": "Cs2CaSnF6", "space_group": "Fm-3m", "property": "electric field gradients and quadrupole couplings", "method": {"name": "r²SCAN", "program": "dft", "known_error": "In our tests on 74 crystals, 83 quadrupole couplings of various elements lay typically 10% from the measured ones, and within 25% four times in five, though small ones can be far off."}, "notes": ["The gradients are for atoms at rest. Vzz is the tensor's principal value of largest size.", "Spin–orbit coupling is left out, which can move the gradients at and beside Sn. In our tests it moved some heavy elements' by next to nothing, and Bi's in Bi₂Se₃ by over half.", "The remaining notes are on the crystal's structure and ground state.", "The gap of a halide in r²SCAN is typically 25 to 35% too narrow, by our tests."], "structure": {"cell": {"a": 9.258}, "sites": [["Cs", "8c", 0.25, 0.25, 0.25], ["Ca", "4a", 0, 0, 0], ["Sn", "4b", 0.5, 0.5, 0.5], ["F", "24e", 0.2428, 0, 0]], "relaxed_in": "r²SCAN", "starting_structure": "a calculated one from the Open Quantum Materials Database"}, "values": {"sites": {"Cs": {"Vzz_1e21_V_per_m2": 0.0}, "Ca": {"Vzz_1e21_V_per_m2": 0.0}, "Sn": {"Vzz_1e21_V_per_m2": 0.0}, "F": {"Vzz_1e21_V_per_m2": 2.84, "asymmetry": 0.0, "Vzz_axis": "along ⟨100⟩ (along its bonds to Ca and Sn)"}}}, "ground_state": {"method": "r²SCAN", "program": "dft", "energy_above_hull_meV_per_atom": 74, "magnetic_order": "none"}, "notes_on_the_results": {"notes": ["Among the atoms of F, Vzz lies along 3 different directions.", "By Löwdin's projections, F's p orbital along the axis of Vzz holds 1.84 electrons, and the two across it 1.90 each on average. These counts move charge from anions to cations, so they compare only between sites with like neighbours, and to about 0.03 electron. In our tests an imbalance of under 0.2 electron followed the gradient poorly."]}, "run_times": {"this_property": ["r²SCAN single point with electric field gradients (10 atoms, 6×6×6 k-mesh): 12 s on 4 vCPUs (Intel Xeon).", "r²SCAN single point (10 atoms, 6×6×6 k-mesh): 9 s on 4 vCPUs (Intel Xeon).", "Together these used 84 vCPU-seconds."]}}